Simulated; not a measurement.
{"formula": "HfPdPt", "space_group": "I4mm", "property": "optical response and colour of a metal", "method": {"name": "r²SCAN", "program": "dft", "known_error": "In our tests on 21 metals, its reflectance near 633 nm missed the measured one by 4 percentage points in the median, but by 19 to 28 in copper, TiN and AuAl₂, and in an earlier test by 38 in VN."}, "notes": ["The spectrum is that of independent particles, without local fields or spin–orbit coupling. The free electrons' damping isn't calculated, but taken as 0.1 eV. The transitions between bands are smeared by 0.1 eV, and their lifetimes, which would smooth peaks and dips, are left out.", "A reflectance is a flat surface's at normal incidence, and the colour is that of its mirror reflection in daylight. They and ε are means over polarisations. The film is free-standing and has that mean ε, and the sunlight is AM1.5G. The sphere is far smaller than the wavelength, and a value for a range is a mean over photon energy. The dip is the lowest clear local minimum from 390 to 750 nm, and its place is only rough.", "The lowest plasmon is taken as the first energy at which ε₁ rises through zero with an ε₂ under 2, or under 5 if that zero is sharp. The strongest peak of energy loss can lie far higher. Over 8 eV ε₁ often grazes zero, so the plasmon can be many eV wide, and another zero could have counted. Its energy hasn't been tested against measurement."], "structure": {"cell": {"a": 3.426, "c": 8.689}, "sites": [["Hf", "2a", 0, 0, 0], ["Pd", "2a", 0, 0, 0.3345], ["Pt", "2a", 0, 0, 0.6559]], "relaxed_in": "r²SCAN", "starting_structure": "a calculated one from the Open Quantum Materials Database"}, "values": {"unscreened_plasma_energy_of_free_electrons_eV": 4.56, "least_unscreened_plasma_energy_over_polarisations_eV": 3.95, "polarisation_of_plasmon_and_onset": "across c", "lowest_plasmon_eV": 10.78, "interband_onset_eV": null, "reflectance_percent": {"450 nm": 38, "550 nm": 38, "633 nm": 41, "650 nm": 43}, "permittivity_at_633_nm": {"ε1": 4.1, "ε2": 10}, "dip_in_reflectance": {"wavelength_nm": 500, "reflectance_percent": 37}, "interband_ε2": {"0.5 eV": 30, "0.75 eV": 31, "1 eV": 23, "1.25 eV": 23, "1.5 eV": 16, "2 eV": 9.9, "3 eV": 11, "5 eV": 14}, "colour_CIELAB": {"L*": 68, "a*": 2, "b*": 1, "C*": 2}, "sunlight_absorbed_by_an_opaque_piece_percent": 51, "daylight_through_a_10_nm_film_percent": 39, "width_of_hyperbolic_range_eV": 0.0, "absorption_of_a_small_sphere_in_water_um2_per_um3": {"400 to 700 nm": 12, "700 to 1350 nm": 6.9}, "mean_interband_ε2_from_800_to_2500_nm": 25}, "ground_state": {"method": "r²SCAN", "program": "dft", "energy_above_hull_meV_per_atom": 66, "magnetic_order": "none"}, "notes_on_the_results": {"notes": ["The free electrons' plasma energy is 4.56 eV (4.8 across c and 3.9 along c). The plasmon is given for light polarised across c, where the crystal conducts best. That polarisation's ε₁ first rises through zero at 1.95 eV, but with an ε₂ of 11 that is too damped to count as a plasmon. The lowest zero that is sharp, or has little loss, is the plasmon at 10.78 eV.", "Up to 8 eV, the mean ε₂ of the transitions between bands has local peaks of 35 at 0.6 eV and 21 at 4.4 eV. For light polarised across c, the ε₂ of the transitions between bands is already over 1 at 0.3 eV, the lowest energy that is looked at, so no onset is given. A clear window, in which it stays under 1 just above the plasmon, is looked for only where the plasmon lies under 5 eV.", "At 633 nm, depending on the polarisation, it reflects 43% across c and 37% along c, a contrast of 6 points.", "Between 0.5 and 5 eV, a small sphere of it in water absorbs with its most prominent peak at 2.00 eV, where its cross-section for each volume is 14 μm² per μm³ and ε is 0.83 + 11i for the polarisation that absorbs most. By 5 eV that cross-section has risen further, to 38. The sphere's plasmon needs ε₁ near −3.5 and a small ε₂.", "From 1.05 eV to 1.94 eV, ε₁ is negative for one polarisation and positive for another, and that is the widest of several such stretches. But to count as hyperbolic it has to be larger in size than ε₂ in both, and no such range is 0.05 eV wide. Within that stretch it comes nearest at 1.44 eV, where ε is −7.3 + 22i across c and 5.1 + 9.7i along c."]}, "run_times": {"this_property": ["r²SCAN single point with independent-particle optics (3 atoms, 1,125 k-points, 63 bands, k·p interpolation between the k-points): 66 s on 4 vCPUs (Intel Xeon)."]}}